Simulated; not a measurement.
{"formula": "Rb2TbHoTe4", "space_group": "P2/m", "property": "orbital make-up of the electronic states", "method": {"name": "r²SCAN+rVV10, with Löwdin's projections of the states", "program": "our DFT code", "known_error": "In our tests on 61 crystals, our DFT code and VASP agreed within 0.05 eV on a centre and 1 point on a share nine times in ten, but another choice of orbitals often changes a share by 10 to 60% of itself, and typically moves a centre by 0.1 eV, or by 0.3 for an early metal's d and 0.7 for a metal's p."}, "notes": ["Our DFT code projects the states on free atoms' orbitals, made orthogonal by Löwdin's method, and our own script averages over energy, so counts and shares are approximate.", "A shell's centre is the mean energy of the middle 80% of its filled states, over all its element's atoms, and its marks are the means around their 10% and 90% points. Its count includes its share of the bonds, so a formally empty shell has one too.", "Energies are from the valence-band top, and states are counted down to −17 eV. A shell may have gaps between its marks, so its centre is a mean and needn't be a level. Weight in a distant band can pull a mark far out, and the centre too.", "The shares of the highest filled and the lowest empty state are means over any states that are degenerate with them. Those within 0.3 eV can differ, since a flatter band nearby can outweigh that state.", "The rest of the states lies in shells that aren't named, such as most elements' outer s, or in no orbital, as between the atoms. Most metals' empty p shells aren't projected on, so their neighbours' counts and shares take in part of that weight.", "The d shells of Tb and Ho are wide enough to take in part of the neighbours' states, so their weight in the filled states can be too high.", "These states are calculated without spin–orbit coupling, which would split Rb 4p and Te 5p.", "The remaining notes are on the crystal's structure and ground state.", "Tb and Ho are calculated as trivalent, with their 4f electrons held in the core, so those moments and levels are left out. Their PAW files are pslibrary's, regenerated with an added f projector that was set by agreement with VASP.", "The gap in r²SCAN+rVV10 is typically 20 to 30% too narrow, by our tests.", "With spin–orbit coupling a gap in r²SCAN+rVV10 is usually too narrow, so it needn't be nearer the real one than the gap without.", "The ground state's values with spin–orbit coupling are our DFT code's without it, plus the changes that VASP finds in r²SCAN, since our DFT code can't add it with our PAW files that hold 4f electrons in the core."], "caution": "The crystal's structure or ground state is in some doubt; see the notes after the results.", "values": {"filled_shells": {"Rb 4p": {"electrons_per_atom": 6.0, "centre_eV": -11.22, "lower_mark_eV": -11.4, "upper_mark_eV": -10.7}, "Tb 5d": {"electrons_per_atom": 1.8, "centre_eV": null, "lower_mark_eV": null, "upper_mark_eV": -1.2}, "Ho 5d": {"electrons_per_atom": 1.8, "centre_eV": null, "lower_mark_eV": null, "upper_mark_eV": -1.2}, "Te 5s": {"electrons_per_atom": 1.7, "centre_eV": -10.09, "lower_mark_eV": -10.9, "upper_mark_eV": -9.6}, "Te 5p": {"electrons_per_atom": 4.8, "centre_eV": -1.71, "lower_mark_eV": -2.9, "upper_mark_eV": -0.7}}, "shares_within_0.3_eV_of_the_valence_band_top_percent": {"Te 5p": 94, "Tb 5d": 2, "Ho 5d": 2, "the rest": 2}, "shares_within_0.3_eV_of_the_conduction_band_bottom_percent": {"Tb 5d": 41, "Ho 5d": 35, "Te 5p": 7, "the rest": 17}, "shares_of_the_highest_filled_state_percent": {"Te 5p": 99, "the rest": 1}, "shares_of_the_lowest_empty_state_percent": {"Ho 5d": 39, "Tb 5d": 37, "Te 5p": 5, "the rest": 18}}, "structure": {"cell": {"a": 7.753, "b": 4.476, "c": 8.821, "beta": 107.03}, "sites": [["Rb", "1a", 0, 0, 0], ["Rb", "1e", 0.5, 0.5, 0], ["Tb", "1f", 0, 0.5, 0.5], ["Ho", "1g", 0.5, 0, 0.5], ["Te", "2m", 0.2359, 0, 0.702], ["Te", "2n", 0.2682, 0.5, 0.2989]], "relaxed_in": "r²SCAN+rVV10", "starting_structure": "a calculated one from the Alexandria database"}, "ground_state": {"method": "r²SCAN+rVV10", "program": "our DFT code", "energy_above_hull_meV_per_atom": 0, "magnetic_order_without_4f_moments": "none"}, "notes_on_the_results": {"notes": ["Part of Tb 5d lies far down, among the s bands, which pull its lower mark down to −8.7 eV, and can pull its centre too, which comes out at −2.45 eV, so neither is given as a value.", "Part of Ho 5d lies far down, among the s bands, which pull its lower mark down to −8.9 eV, and can pull its centre too, which comes out at −2.49 eV, so neither is given as a value.", "The highest energy at which Rb 4p holds most of the states is −11.04 eV, and the next band begins 0.15 eV above that.", "The remaining notes are on the crystal's structure and ground state.", "The ground state's band edges weren't searched for again with spin–orbit coupling, so its gap with that may be too wide."]}, "run_times": {"this_property": ["Our DFT code, r²SCAN+rVV10 single point with density of states (8 atoms, 72 k-points, 728-point k-mesh for the density of states): 48 s on 16 vCPUs (Intel Xeon)."]}}